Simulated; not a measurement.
{"formula": "ZrW6Mo5", "space_group": "Immm", "property": "relaxed structure and formation energy", "method": {"name": "r²SCAN", "program": "dft", "known_error": "On alloys and other crystals with few anions or none in our tests, it missed measured formation enthalpies by 0.05 eV per atom and volumes by 1.5% on average. Its competing phases and elements may have used any of our builds. Put on one zero, their energies agreed within 0.13 meV per atom in nine of ten, but about one magnetic run in fifty ended in another state."}, "notes": ["A learned potential took the relaxation's first steps, and DFT finished it. No distortion of lower symmetry was looked for, except any that an order of spins or orbitals brings, so the crystal may be unstable against one.", "The values with spin–orbit coupling rest on a further run, with no atom moved. All the others leave it out.", "The hull is built from a list of measured and predicted phases of these elements, in the same method. Most of those were relaxed by a learned potential and then loosely by DFT, which in a few left the potential's cell as it was.", "In our tests the cohesive energies of 22 transition metals missed by 0.4 eV per atom on average, and a compound carries its elements' errors in proportion.", "The states at the Fermi level are averaged over about 0.1 eV.", "A label such as W1 counts that element's sites, in the structure's order.", "The formation energy is relative to ω-Zr (lower in r²SCAN than its usual form), bcc W and bcc Mo.", "Our list of phases has no other structure of this formula, so none was compared."], "structure": {"cell": {"a": 4.503, "b": 6.375, "c": 13.502}, "sites": [["Zr", "2a", 0, 0, 0], ["W", "4h", 0, 0.2432, 0.5], ["W", "8l", 0, 0.2534, 0.1696], ["Mo", "2d", 0.5, 0, 0.5], ["Mo", "4i", 0, 0, 0.3335], ["Mo", "4j", 0.5, 0, 0.1682]], "relaxed_in": "r²SCAN", "before_relaxation": {"source": "a calculated one from the Alexandria database", "space_group": "Immm", "cell": {"a": 4.529, "b": 6.396, "c": 13.575}, "sites": [["Zr", "2a", 0, 0, 0], ["W", "4h", 0, 0.243, 0.5], ["W", "8l", 0, 0.2531, 0.1696], ["Mo", "2d", 0.5, 0, 0.5], ["Mo", "4i", 0, 0, 0.3336], ["Mo", "4j", 0.5, 0, 0.1683]]}}, "values": {"formation_energy_eV_per_atom": 0.027, "energy_above_hull_meV_per_atom": 66, "cohesive_energy_eV_per_atom": 6.78, "band_gap_eV": 0.0, "states_at_fermi_level_per_eV_per_atom": 0.43, "unenhanced_sommerfeld_coefficient_mJ_per_K2_per_mol_of_atoms": 1.01, "density_g_per_cm3": 14.34, "volume_Å3_per_atom": 16.15, "magnetic_order": "none", "formation_energy_with_spin_orbit_eV_per_atom": 0.034, "band_gap_with_spin_orbit_eV": 0.0, "states_at_fermi_level_with_spin_orbit_per_eV_per_atom": 0.43, "dimensions_of_bonding": 3, "is_polar": false, "nearest_neighbours_Å": {"W–Mo": 2.7, "Zr–W": 2.78}, "neighbours": {"Zr": "8 W (4 at 2.78 and 4 at 2.80 Å) and 6 Mo (2 at 3.19 and 4 at 3.20 Å)", "W1": "6 Mo (4 at 2.73 and 2 at 2.80 Å), 2 Zr at 2.78 Å and 6 W (1 at 3.10, 4 at 3.21 and 1 at 3.27 Å)", "W2": "7 Mo at 2.70 to 2.78 Å, 1 Zr at 2.80 Å and 6 W at 3.13 to 3.23 Å", "Mo1": "8 W (4 at 2.73 and 4 at 2.78 Å), 4 Mo at 3.18 Å and 2 Zr at 3.19 Å", "Mo2": "8 W (2 at 2.73, 2 at 2.74 and 4 at 2.75 Å) and 6 Mo (2 at 3.17, 2 at 3.18 and 2 at 3.19 Å)", "Mo3": "8 W (2 at 2.70, 4 at 2.77 and 2 at 2.80 Å), 4 Mo (2 at 3.17 and 2 at 3.19 Å) and 2 Zr at 3.20 Å"}, "lowest_mixture_of_other_formulas": [{"formula": "WMo", "space_group": "Pm-3m", "share_of_atoms": 0.75, "formation_energy_eV_per_atom": -0.008, "structure_is_from": "OQMD"}, {"formula": "ZrW2", "space_group": "Fd-3m", "share_of_atoms": 0.188, "formation_energy_eV_per_atom": -0.135, "structure_is_from": "the Materials Project"}, {"formula": "ZrMo2", "space_group": "Fd-3m", "share_of_atoms": 0.062, "formation_energy_eV_per_atom": -0.13, "structure_is_from": "the Materials Project"}], "energy_above_that_mixture_meV_per_atom": 66}, "notes_on_the_results": {"notes": ["No lower state came from starting with parallel spins."]}, "run_times": {"relaxation_and_ground_state": ["The learned potential PET-MAD, first guess at the structure, which DFT may not use (12 atoms): 17 s on 4 vCPUs (AMD EPYC).", "r²SCAN single point, 4 runs (12 atoms): from 13 s (160 k-points, light settings) to 23 s (160 k-points, spin-polarised, light settings) on 4 vCPUs (Intel Xeon), summing to 75 s.", "r²SCAN single point (12 atoms, 480 k-points): 7 s on 16 vCPUs (AMD EPYC).", "r²SCAN relaxation, 2 runs (12 atoms): 10 s (480 k-points, 4 steps) and 13 s (192 k-points, 5 steps) on 16 vCPUs (AMD EPYC).", "r²SCAN single point with band energies (12 atoms, 240 k-points, bands at 220 k-points): 12 s on 16 vCPUs (AMD EPYC).", "r²SCAN single point with density of states (12 atoms, 135 k-points, 1,080-point k-mesh for the density of states): 9 s on 16 vCPUs (AMD EPYC).", "r²SCAN+SOC single point with density of states (12 atoms, 135 k-points, 1,080-point k-mesh for the density of states): 42 s on 16 vCPUs (AMD EPYC).", "Together these used 31 vCPU-minutes."]}}